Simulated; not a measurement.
{"formula": "PdGeO4", "space_group": "C2/m", "property": "point defect", "of": {"defect": "O vacancy", "site": ["O", "4i", 0.1097, 0, 0.3792]}, "method": {"name": "HSE06 supercell at one k-point, with the atoms held where r²SCAN+rVV10 left them after a search in PBEsol, and corrected for its size", "program": "VASP 6.6.1, with our DFT code for the band gap and the permittivities, and pydefect 0.10.1 for the correction", "known_error": "Seven anion vacancies' levels were 0.5 eV from measured ones on average."}, "notes": ["Charges from +2 to 0 were calculated, in a supercell of 72 atoms whose images lie 9.9 Å apart. There, at one mean-value k-point, away from Γ, VASP relaxed seven defect structures with PBEsol, and then, with r²SCAN+rVV10, the best at each charge that the defect held. A relaxation stops, often at its first step in the second functional, once it is predicted to gain under 4 meV more in the first or 8 meV in the second, and that gain is counted. One that runs out of steps may have up to 50 meV left. The size correction (after Kumagai and Oba) uses a static permittivity of 3.7 to 14.9 by axis. Of two sites it is on the one that is lowest at a charge of +2, by 0.23 eV in PBEsol. Its other charges were started only there, and on another site its levels may differ.", "In such a compound of Pd, HSE06's gap may be too wide as well as too narrow, and the levels' depths err with it.", "The remaining notes are on the crystal's structure and ground state.", "In our tests on compounds of Rh, Ir, Pd, Pt or Au with oxygen or a halogen, the gap in r²SCAN+rVV10 was typically 30 to 50% narrower than HSE06's, which may itself be too wide."], "caution": "Some of these results are doubtful; see the notes after them.", "values": {"host_band_gap_eV": 3.11, "stable_charges": [2, 1, 0], "further_charges_may_be_stable": true, "transition_levels": [{"charges": "+2/+1", "above_valence_band_eV": 0.2, "below_conduction_band_eV": 2.91}, {"charges": "+1/0", "above_valence_band_eV": 1.83, "below_conduction_band_eV": 1.28}]}, "structure": {"cell": {"a": 8.943, "b": 2.937, "c": 5.132, "beta": 101}, "sites": [["Pd", "2a", 0, 0, 0], ["Ge", "2d", 0, 0.5, 0.5], ["O", "4i", 0.1097, 0, 0.3792], ["O", "4i", 0.3891, 0, 0.1441]], "relaxed_in": "r²SCAN+rVV10", "starting_structure": "a calculated one from the Alexandria database"}, "ground_state": {"method": "r²SCAN+rVV10", "program": "our DFT code", "energy_above_hull_meV_per_atom": 95, "magnetic_order": "none"}, "notes_on_the_results": {"notes": ["VASP then ran HSE06 on three of the defect's structures and on the perfect cell, with the atoms held. Those are the states that were stable in r²SCAN or might become so, and the hybrid hasn't tested any other charge. The valence-band top is the perfect cell's highest level, moved by r²SCAN's step from its k-point to the true top, and the gap of 3.1 eV is HSE06's by our DFT code.", "As the Fermi level rises through the gap, the defect's charge goes from +2 to +1, then 0. (+2/+1) lies 0.20 eV above the valence-band top and 2.91 eV below the conduction-band bottom. (+1/0) lies 1.83 eV above the valence-band top and 1.28 eV below the conduction-band bottom. No negative state was found to be stable in the gap.", "Counting from the valence-band top, the study from r²SCAN+rVV10's energies, in the same gap, has (+2/+1) at 0.59 eV; (+1/0) at 1.92 eV.", "At a charge of +2, its 2 nearest Ge (at first 1.93 Å away) move about 0.25 Å outwards, and its nearest Pd (at first 2.01 Å away) moves by under 0.05 Å on average. At a charge of +1, with one unpaired electron and 85% of the atoms' spin on one Pd and one O, its 2 nearest Ge (at first 1.93 Å away) move about 0.25 Å outwards, and its nearest Pd (at first 2.01 Å away) moves about 0.05 Å inwards. At a charge of 0, its 2 nearest Ge (at first 1.93 Å away) move about 0.2 Å outwards, and its nearest Pd (at first 2.01 Å away) moves about 0.2 Å inwards.", "At a charge of +2, HSE06 leaves a force of 0.8 eV/Å, net of any in the perfect cell, on an atom, so that state might gain up to some tenths of an eV by relaxing.", "No run was made at a negative charge, since the search stops where PBEsol shows no level of the defect's own for more electrons, so such a state isn't ruled out. That near the valence-band top, and at so high a charge, (+2/+1) may not lie in the gap at all, given the error of the correction for the cell's size."]}, "run_times": {"this_property": ["Our DFT code, r²SCAN single point, 2 runs (6 atoms): 5 s (128 k-points) and 9 s (648 k-points) on 4 vCPUs (AMD EPYC).", "Our DFT code, r²SCAN single point with band energies, 3 runs (6 atoms, 128 k-points): from 6 s (bands at 45 k-points) to 8 s (bands at 235 k-points) on 4 vCPUs (AMD EPYC), summing to 20 s.", "Our DFT code, HSE06 single point with band energies (6 atoms, 128 k-points, bands at 4 k-points): 43 s on 16 vCPUs (AMD EPYC).", "Our DFT code, r²SCAN single point with band energies (6 atoms, 288 k-points, bands at 4 k-points): 7 s on 4 vCPUs (AMD EPYC).", "Our DFT code, r²SCAN DFPT Γ-point phonons, permittivity and Born charges with their ground state (6 atoms, 240 k-points, further k-points of its own for the field's response): 17 s on 16 vCPUs (AMD EPYC).", "pydefect, finite-size charge corrections, 9 runs: 2 to 3 s each on 4 vCPUs, summing to 22 s.", "Its runs, timed or not, include those on the perfect crystal, and the semilocal search for the defect's structures."]}}